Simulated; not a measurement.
{"formula": "Ag2MgSnSe4", "space_group": "I-4", "property": "relaxed structure and formation energy", "method": {"name": "r²SCAN+rVV10", "program": "dft", "known_error": "On compounds with a large volume per atom in our tests, it missed measured formation enthalpies by 0.06 eV per atom and volumes by 1.7% on average. Its competing phases and elements may have used any of our builds. Put on one zero, their energies agreed within 0.13 meV per atom in nine of ten, but about one magnetic run in fifty ended in another state."}, "notes": ["A learned potential took the relaxation's first steps, and DFT finished it. No distortion of lower symmetry was looked for, except any that an order of spins or orbitals brings, so the crystal may be unstable against one.", "The values with spin–orbit coupling rest on a further run, with no atom moved. All the others leave it out.", "The hull is built from a list of measured and predicted phases of these elements, in the same method. Most of those were relaxed by a learned potential and then loosely by DFT, which in a few left the potential's cell as it was.", "In our tests the cohesive energies of 22 transition metals missed by 0.4 eV per atom on average, and a compound carries its elements' errors in proportion.", "A label such as Ag1 counts that element's sites, in the structure's order.", "The formation energy is relative to fcc Ag, hcp Mg, grey Sn and trigonal Se.", "Our list of phases has no other structure of this formula, so none was compared.", "r²SCAN+rVV10 puts Cu's and Ag's filled d levels too high, so such a compound's gap is typically 0.6 to 1.1 eV too narrow, and can close."], "structure": {"cell": {"a": 6.075, "c": 11.688}, "sites": [["Ag", "2a", 0, 0, 0], ["Ag", "2c", 0, 0.5, 0.25], ["Mg", "2b", 0, 0, 0.5], ["Sn", "2d", 0, 0.5, 0.75], ["Se", "8g", 0.2378, 0.2527, 0.6245]], "relaxed_in": "r²SCAN+rVV10", "before_relaxation": {"source": "a calculated one from the Alexandria database", "space_group": "I-4", "cell": {"a": 6.15, "c": 11.914}, "sites": [["Ag", "2a", 0, 0, 0], ["Ag", "2c", 0, 0.5, 0.25], ["Mg", "2b", 0, 0, 0.5], ["Sn", "2d", 0, 0.5, 0.75], ["Se", "8g", 0.2388, 0.2524, 0.6244]]}}, "values": {"formation_energy_eV_per_atom": -0.564, "energy_above_hull_meV_per_atom": 19, "cohesive_energy_eV_per_atom": 3.37, "band_gap_eV": 0.73, "gap_is_direct": true, "least_direct_gap_eV": 0.73, "density_g_per_cm3": 5.19, "volume_Å3_per_atom": 26.96, "magnetic_order": "none", "formation_energy_with_spin_orbit_eV_per_atom": -0.561, "band_gap_with_spin_orbit_eV": 0.7, "least_direct_gap_with_spin_orbit_eV": 0.7, "dimensions_of_bonding": 3, "is_polar": false, "nearest_neighbours_Å": {"Sn–Se": 2.55, "Mg–Se": 2.56, "Ag–Se": 2.63}, "neighbours": {"Ag1": "4 Se at 2.63 Å [AgSe₄ tetrahedron]", "Ag2": "4 Se at 2.65 Å [AgSe₄ tetrahedron]", "Mg": "4 Se at 2.56 Å [MgSe₄ tetrahedron]", "Sn": "4 Se at 2.55 Å [SnSe₄ tetrahedron]", "Se": "1 Sn at 2.55 Å, 1 Mg at 2.56 Å and 2 Ag at 2.63 and 2.65 Å"}, "lowest_mixture_of_other_formulas": [{"formula": "Ag8SnSe6", "space_group": "Pmn2_1", "share_of_atoms": 0.469, "formation_energy_eV_per_atom": -0.191, "structure_is_from": "the Materials Project"}, {"formula": "SnSe2", "space_group": "P-3m1", "share_of_atoms": 0.281, "formation_energy_eV_per_atom": -0.443, "structure_is_from": "the Materials Project"}, {"formula": "MgSe", "space_group": "Fm-3m", "share_of_atoms": 0.25, "formation_energy_eV_per_atom": -1.473, "structure_is_from": "the Materials Project"}], "energy_above_that_mixture_meV_per_atom": 19}, "notes_on_the_results": {"notes": ["Through its 4 Se, each Ag shares corners with 4 Ag (Ag–Se–Ag 106°), 4 Mg and 4 Sn. Through its 4 Se, Mg shares corners with 8 Ag and 4 Sn. Through its 4 Se, Sn shares corners with 8 Ag and 4 Mg.", "The relaxed crystal is itself among the listed phases, one from Alexandria.", "No moments survive from a start with parallel spins.", "The band gap is direct, at Γ."]}, "run_times": {"relaxation_and_ground_state": ["The learned potential PET-MAD, first guess at the structure, which DFT may not use (8 atoms): 18 s on 4 vCPUs (Intel Xeon).", "r²SCAN+rVV10 single point, 4 runs (8 atoms): from 7 s (4×4×4 k-mesh) to 18 s (6×6×6 k-mesh) on 4 vCPUs (AMD EPYC), summing to 54 s.", "r²SCAN+rVV10 relaxation (8 atoms, 5×5×5 k-mesh, 5 steps): 11 s on 16 vCPUs (AMD EPYC).", "r²SCAN+rVV10 single point with band energies (8 atoms, 5×5×5 k-mesh, bands at 97 k-points): 15 s on 16 vCPUs (AMD EPYC).", "r²SCAN+rVV10 single point with band energies (8 atoms, 5×5×5 k-mesh, bands at 3 k-points): 12 s on 4 vCPUs (AMD EPYC).", "r²SCAN+rVV10+SOC single point with band energies (8 atoms, 4×4×4 k-mesh, bands at 9 k-points): 12 s on 16 vCPUs (AMD EPYC).", "Together these used 16 vCPU-minutes."]}}